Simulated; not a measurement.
{"formula": "SrAu5", "space_group": "P6/mmm", "property": "electron–phonon coupling and superconductivity", "method": {"name": "Harmonic phonons and their coupling to the electrons by linear response in r²SCAN, without spin–orbit coupling, and then the isotropic Eliashberg equations, with an assumed μ* of 0.13, the conventional value (arXiv:cond-mat/9604124), which we take at the phonons' root mean square energy", "program": "dft", "known_error": "In our tests on 39 superconductors it gave 0.3 to 5.5 times the measured transition temperature, and typically 1.3 times, on 20 its λ was typically 1.5 times the value inferred from experiment, and a few metals that hardly superconduct, or don't, got transitions of up to 12 K."}, "notes": ["The mesh of phonons stands for a supercell 11 Å wide. The electrons' smearing of 0.4 eV, with which the phonons were calculated, can hide a weak charge-density wave. For the sums over the Fermi surface, the phonons and their coupling were interpolated onto a much denser mesh.", "Spin–orbit coupling is left out, which may matter with Au.", "Our own script gets the gap at 0 K, which is Δ and not 2Δ, from the isotropic transition by Mitrović's fit, the coherence length from that gap, and the penetration depth from λ and the plasma energy, as means over directions for a crystal without defects."], "caution": "Some of these results are doubtful; see the notes after them.", "structure": {"cell": {"a": 5.661, "c": 4.607}, "sites": [["Sr", "1a", 0, 0, 0], ["Au", "2c", "1/3", "2/3", 0], ["Au", "3g", 0.5, 0, 0.5]], "relaxed_in": "r²SCAN", "starting_structure": "a measured one from the Crystallography Open Database"}, "values": {"electron_phonon_coupling_lambda": 0.5, "lambda_by_the_element_that_moves": {"Sr": 0.05, "Au": 0.45}, "three_lowest_branches_share_of_lambda_percent": 45, "most_strongly_coupled_share_of_the_zone_that_gives_half_of_lambda_percent": 43, "superconducting_temperature_K": 0.44, "superconducting_temperature_at_other_mu_star_K": {"0.10": 0.76, "0.16": 0.23}, "superconducting_temperature_anisotropic_K": 0.48, "superconducting_temperature_by_mcmillans_formula_K": 0.5, "superconducting_temperature_by_allen_and_dynes_formula_K": 0.51, "superconducting_gap_meV": 0.068, "london_penetration_depth_nm": 39, "coherence_length_nm": 2000, "sommerfeld_coefficient_with_phonon_enhancement_mJ_per_K2_per_mol_of_formula_units": 7.0, "states_of_both_spins_at_fermi_level_per_eV_per_atom": 0.33, "plasma_energy_eV": 6.2, "root_mean_square_fermi_speed_1e6_m_per_s": 0.97, "coupling_weighted_logarithmic_mean_phonon_energy_meV": 6.0, "coupling_weighted_root_mean_square_phonon_energy_meV": 7.5, "lambda_times_mean_square_phonon_energy_meV2": 28, "phonon_energy_below_which_half_of_lambda_lies_meV": 5.5, "highest_phonon_energy_meV": 23}, "ground_state": {"method": "r²SCAN", "program": "dft", "energy_above_hull_meV_per_atom": 0, "magnetic_order": "none"}, "notes_on_the_results": {"notes": ["The anisotropic transition temperature is from equations that let the gap vary over the Fermi surface, and follow the density of states away from the Fermi level. At a quarter of that temperature, the middle 90% of the states at the Fermi level have gaps of 0.058 to 0.088 meV, a spread of 42% of their mean. With a transition under 1 K, that spread is unsure, and isn't among the values.", "With an eighth of the points on the mesh for the Fermi surface, λ comes out 4% higher, and the transition 0.1 K higher. The full mesh's density of states is within 3% of the converged one. The phonons' own mesh wasn't refined. At q = (0, 0, 0.5) and q = (0.5, 0, 0.5) in the reciprocal axes of the cell that is given, where a distortion would double the primitive cell, the phonons are merely interpolated, so an instability there could be missed.", "The remaining notes are on the crystal's structure and ground state.", "Learned potentials relaxed some other structures of this formula and put them higher, and DFT didn't calculate them, so one may still be lower."]}, "run_times": {"this_property": ["r²SCAN single point, 2 runs (6 atoms): 6 s (80 k-points) and 13 s (891 k-points) on 4 vCPUs (AMD EPYC).", "r²SCAN relaxation (6 atoms, 392 k-points, 6 steps): 15 s on 4 vCPUs (AMD EPYC).", "r²SCAN relaxation (6 atoms, 891 k-points, 4 steps): 9 s on 16 vCPUs (AMD EPYC).", "r²SCAN DFPT electron–phonon coupling with its ground state, Boltzmann resistivity and Eliashberg equations (6 atoms, 324 k-points, 12-point q-mesh, 6,144-point fine k- and q-mesh): 20 min on 60 vCPUs (AMD EPYC).", "Together these used 20 vCPU-hours."]}}